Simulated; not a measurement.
{"formula": "K4P2O7", "space_group": "P6_3/mmc", "property": "infrared spectrum", "method": {"name": "r²SCAN, from the harmonic vibrations at Γ and the Born charges", "program": "dft", "known_error": "In our tests of r²SCAN on 200 measured infrared and Raman lines of 41 crystals, half of the frequencies were within 1.6% and nine in ten within 7%, soft ones worst, but no intensity was compared with a measurement."}, "notes": ["Only a few kinds of bond are examined in naming a mode's motion, so it may also stretch others.", "The lines are at their harmonic, transverse frequencies, and a negative one is imaginary. Stability away from Γ wasn't calculated. Intensities are areas, averaged over directions and for a mole of the formula as it's written. A relative one has the largest as 100, and is null where symmetry forbids the line. Brackets give the direction of the field that is absorbed. Only the main shares of the kinetic energy are given.", "The remaining notes are on the crystal's structure and ground state.", "A real form can lie above another if it is made at high pressure or temperature. DFT can also misrank two forms, as r²SCAN puts rutile above anatase, and hcp Co above bcc.", "The gap in r²SCAN is typically 20 to 30% too narrow, by our tests."], "caution": "The crystal's structure or ground state is in some doubt; see the notes after the results.", "values": {"infrared_active_lines": 13, "strongest_line_cm-1": null, "as_calculated_for_the_unstable_structure": {"strongest_line_cm-1": 1116, "its_intensity_km_per_mol": 2746, "total_intensity_km_per_mol": 6411, "highest_polar_longitudinal_frequency_cm-1": 1179, "lines": [{"frequency_cm-1": -131, "symmetry": "E2g", "relative_intensity": null, "raman_active": true, "kinetic_energy": "O 94%", "motion": "bends P₂O₇ groups"}, {"frequency_cm-1": -124, "symmetry": "E1u (⊥ c)", "relative_intensity": 0, "raman_active": false, "kinetic_energy": "O 93%", "motion": "bends P₂O₇ groups"}, {"frequency_cm-1": -79, "symmetry": "A2g", "relative_intensity": null, "raman_active": false, "kinetic_energy": "O 100%", "motion": "turns P₂O₇ groups"}, {"frequency_cm-1": -78, "symmetry": "B2g", "relative_intensity": null, "raman_active": false, "kinetic_energy": "O 100%", "motion": "bends P₂O₇ groups"}, {"frequency_cm-1": -70, "symmetry": "B1u", "relative_intensity": null, "raman_active": false, "kinetic_energy": "O 100%", "motion": "turns P₂O₇ groups"}, {"frequency_cm-1": -69, "symmetry": "A1u", "relative_intensity": null, "raman_active": false, "kinetic_energy": "O 100%", "motion": "bends P₂O₇ groups"}, {"frequency_cm-1": 49, "symmetry": "E1g", "relative_intensity": null, "raman_active": true, "kinetic_energy": "O 68%, P 20%", "motion": "turns P₂O₇ groups"}, {"frequency_cm-1": 53, "symmetry": "E2u", "relative_intensity": null, "raman_active": false, "kinetic_energy": "O 54%, K 29%, P 18%", "motion": "turns P₂O₇ groups"}, {"frequency_cm-1": 76, "symmetry": "E2g", "relative_intensity": null, "raman_active": true, "kinetic_energy": "K 42%, O 39%, P 18%"}, {"frequency_cm-1": 78, "symmetry": "E2u", "relative_intensity": null, "raman_active": false, "kinetic_energy": "K 76%, O 20%"}, {"frequency_cm-1": 87, "symmetry": "B1g", "relative_intensity": null, "raman_active": false, "kinetic_energy": "K 91%"}, {"frequency_cm-1": 91, "symmetry": "E1u (⊥ c)", "relative_intensity": 11, "raman_active": false, "kinetic_energy": "K 75%, O 17%"}, {"frequency_cm-1": 96, "symmetry": "E1g", "relative_intensity": null, "raman_active": true, "kinetic_energy": "K 87%"}, {"frequency_cm-1": 98, "symmetry": "E2g", "relative_intensity": null, "raman_active": true, "kinetic_energy": "K 83%"}, {"frequency_cm-1": 100, "symmetry": "A2u (∥ c)", "relative_intensity": 3, "raman_active": false, "kinetic_energy": "K 87%"}, {"frequency_cm-1": 100, "symmetry": "A1g", "relative_intensity": null, "raman_active": true, "kinetic_energy": "K 99%"}, {"frequency_cm-1": 113, "symmetry": "B2u", "relative_intensity": null, "raman_active": false, "kinetic_energy": "K 99%"}, {"frequency_cm-1": 121, "symmetry": "E1u (⊥ c)", "relative_intensity": 4, "raman_active": false, "kinetic_energy": "K 86%"}, {"frequency_cm-1": 121, "symmetry": "B1g", "relative_intensity": null, "raman_active": false, "kinetic_energy": "K 67%, O 21%"}, {"frequency_cm-1": 125, "symmetry": "E2g", "relative_intensity": null, "raman_active": true, "kinetic_energy": "K 68%, O 22%"}, {"frequency_cm-1": 141, "symmetry": "A2u (∥ c)", "relative_intensity": 3, "raman_active": false, "kinetic_energy": "K 81%"}, {"frequency_cm-1": 167, "symmetry": "B1g", "relative_intensity": null, "raman_active": false, "kinetic_energy": "K 41%, O 30%, P 29%", "motion": "shifts P₂O₇ groups"}, {"frequency_cm-1": 172, "symmetry": "E2u", "relative_intensity": null, "raman_active": false, "kinetic_energy": "K 92%"}, {"frequency_cm-1": 185, "symmetry": "B2u", "relative_intensity": null, "raman_active": false, "kinetic_energy": "K 89%"}, {"frequency_cm-1": 188, "symmetry": "E1u (⊥ c)", "relative_intensity": 7, "raman_active": false, "kinetic_energy": "K 84%"}, {"frequency_cm-1": 214, "symmetry": "A2u (∥ c)", "relative_intensity": 5, "raman_active": false, "kinetic_energy": "K 84%"}, {"frequency_cm-1": 321, "symmetry": "E2u", "relative_intensity": null, "raman_active": false, "kinetic_energy": "O 91%", "motion": "bends P₂O₇ groups"}, {"frequency_cm-1": 322, "symmetry": "E1g", "relative_intensity": null, "raman_active": true, "kinetic_energy": "O 93%", "motion": "bends P₂O₇ groups"}, {"frequency_cm-1": 327, "symmetry": "A1g", "relative_intensity": null, "raman_active": true, "kinetic_energy": "O 79%, P 21%", "motion": "bends P₂O₇ groups"}, {"frequency_cm-1": 343, "symmetry": "B2u", "relative_intensity": null, "raman_active": false, "kinetic_energy": "O 70%, P 19%", "motion": "bends P₂O₇ groups"}, {"frequency_cm-1": 392, "symmetry": "E1u (⊥ c)", "relative_intensity": 0, "raman_active": false, "kinetic_energy": "O 100%", "motion": "bends P₂O₇ groups"}, {"frequency_cm-1": 395, "symmetry": "E2g", "relative_intensity": null, "raman_active": true, "kinetic_energy": "O 100%", "motion": "bends P₂O₇ groups"}, {"frequency_cm-1": 517, "symmetry": "E2u", "relative_intensity": null, "raman_active": false, "kinetic_energy": "O 72%, P 28%", "motion": "bends P₂O₇ groups"}, {"frequency_cm-1": 519, "symmetry": "E1g", "relative_intensity": null, "raman_active": true, "kinetic_energy": "O 73%, P 27%", "motion": "bends P₂O₇ groups"}, {"frequency_cm-1": 523, "symmetry": "A2u (∥ c)", "relative_intensity": 26, "raman_active": false, "kinetic_energy": "O 52%, P 48%", "motion": "bends P₂O₇ groups"}, {"frequency_cm-1": 531, "symmetry": "E1u (⊥ c)", "relative_intensity": 9, "raman_active": false, "kinetic_energy": "O 75%, P 24%", "motion": "bends P₂O₇ groups"}, {"frequency_cm-1": 532, "symmetry": "E2g", "relative_intensity": null, "raman_active": true, "kinetic_energy": "O 76%, P 24%", "motion": "bends P₂O₇ groups"}, {"frequency_cm-1": 577, "symmetry": "B1g", "relative_intensity": null, "raman_active": false, "kinetic_energy": "O 66%, P 33%", "motion": "bends P₂O₇ groups"}, {"frequency_cm-1": 688, "symmetry": "A1g", "relative_intensity": null, "raman_active": true, "kinetic_energy": "P 60%, O 39%", "motion": "stretches P–O symmetrically"}, {"frequency_cm-1": 689, "symmetry": "B2u", "relative_intensity": null, "raman_active": false, "kinetic_energy": "P 60%, O 40%", "motion": "stretches P–O symmetrically"}, {"frequency_cm-1": 951, "symmetry": "A2u (∥ c)", "relative_intensity": 42, "raman_active": false, "kinetic_energy": "O 85%, P 15%", "motion": "stretches P–O"}, {"frequency_cm-1": 995, "symmetry": "B1g", "relative_intensity": null, "raman_active": false, "kinetic_energy": "O 91%", "motion": "stretches P–O symmetrically"}, {"frequency_cm-1": 1033, "symmetry": "B2u", "relative_intensity": null, "raman_active": false, "kinetic_energy": "O 81%, P 19%", "motion": "stretches P–O symmetrically"}, {"frequency_cm-1": 1033, "symmetry": "A1g", "relative_intensity": null, "raman_active": true, "kinetic_energy": "O 81%, P 19%", "motion": "stretches P–O symmetrically"}, {"frequency_cm-1": 1058, "symmetry": "A2u (∥ c)", "relative_intensity": 22, "raman_active": false, "kinetic_energy": "O 96%", "motion": "stretches P–O antisymmetrically"}, {"frequency_cm-1": 1109, "symmetry": "B1g", "relative_intensity": null, "raman_active": false, "kinetic_energy": "O 84%, P 15%", "motion": "stretches P–O antisymmetrically"}, {"frequency_cm-1": 1113, "symmetry": "E1g", "relative_intensity": null, "raman_active": true, "kinetic_energy": "O 56%, P 44%", "motion": "stretches P–O antisymmetrically"}, {"frequency_cm-1": 1114, "symmetry": "E2g", "relative_intensity": null, "raman_active": true, "kinetic_energy": "O 57%, P 43%", "motion": "stretches P–O antisymmetrically"}, {"frequency_cm-1": 1114, "symmetry": "E2u", "relative_intensity": null, "raman_active": false, "kinetic_energy": "O 56%, P 44%", "motion": "stretches P–O antisymmetrically"}, {"frequency_cm-1": 1116, "symmetry": "E1u (⊥ c)", "relative_intensity": 100, "raman_active": false, "kinetic_energy": "O 57%, P 43%", "motion": "stretches P–O antisymmetrically"}]}}, "structure": {"cell": {"a": 5.917, "c": 14.882}, "sites": [["K", "2a", 0, 0, 0], ["K", "2b", 0, 0, 0.25], ["K", "4f", "1/3", "2/3", 0.5794], ["P", "4f", "1/3", "2/3", 0.1421], ["O", "2c", "1/3", "2/3", 0.25], ["O", "12k", 0.1909, 0.3818, 0.1136]], "relaxed_in": "r²SCAN", "starting_structure": "a measured one from the Crystallography Open Database"}, "ground_state": {"method": "r²SCAN", "program": "dft", "energy_above_hull_meV_per_atom": 23, "magnetic_order": "none"}, "notes_on_the_results": {"notes": ["By symmetry, the optical modes are 4A1g + 5E1g + 7E2g, seen in Raman spectra alone; 6A2u + 7E1u, seen in infrared spectra alone; and A1u + A2g + 6B1g + B1u + B2g + 5B2u + 6E2u, seen in neither.", "No line or strength counts as a value, since the structure is unstable.", "The Born charges, as means over directions and each element's atoms, are 1.18 for K, 3.24 for P and −1.60 for O. A line's dipole needn't follow from the mean Born charges, since their principal values run from −4.16 to −0.84 for O.", "An imaginary frequency means that in r²SCAN the crystal would distort along that vibration. Moving the atoms along the vibration at 131i cm⁻¹ would lower the space group to Cmcm, or further, depending on how its components are combined.", "The remaining notes are on the crystal's structure and ground state.", "The crystal lies 23 meV per atom above another structure of this formula, one built by analogy with a form of K₃LiP₂O₇, in space group C2."]}, "run_times": {"this_property": ["r²SCAN DFPT Γ-point phonons, permittivity and Born charges with their ground state (26 atoms, 32 k-points, further k-points of its own for the field's response): 54 s on 16 vCPUs (AMD EPYC)."]}}